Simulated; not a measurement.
{"formula": "K2Mn2CrO6", "space_group": "C2", "property": "refractive index and optical absorption", "method": {"name": "r²SCAN+U by independent particles, moved to HSE06's gap, without excitons, local fields, phonons or spin–orbit coupling", "program": "dft", "known_error": "We have no test on magnets, and in our tests on 54 other crystals with direct gaps over 1.2 eV, it missed the refractive index measured below the gap by 3% on average."}, "notes": ["In a magnet one shift for all transitions is crude, and those within an ion's own shell, which colour many such crystals, are missing.", "The onsets share the error of HSE06's gap. In our tests on 44 magnetic insulators of 3d metals, HSE06 missed the measured gap, mostly an edge of absorption, by 0.7 eV on average, and was usually too wide.", "Coordinates of k are in the reciprocal axes of the conventional cell.", "The remaining notes are on the crystal's structure and ground state.", "In our tests on oxides, the gap in r²SCAN with a U missed measured ones by 0.5 eV on average, and was about as often too wide as too narrow.", "r²SCAN+U can choose the wrong magnetic order, or give one to a crystal that really has none.", "With a U, an order of the d orbitals can distort a crystal far more than it really does."], "values": {"refractive_index_at_long_wavelengths": 2.03, "electronic_permittivity": 4.12, "refractive_index_at_589_nm": 2.11, "refractive_index_at_589_nm_by_polarisation": {"nearly perpendicular to the ab plane": 1.91, "at 8° from a": 2.16, "along b": 2.26}, "birefringence_at_long_wavelengths": 0.291, "birefringence_at_589_nm": 0.352, "abbe_number": null, "onset_of_direct_absorption_at_1_per_μm_eV": 3.04, "onset_above_band_gap_eV": 0.52, "onset_of_direct_absorption_at_10_per_μm_eV": 3.46, "direct_absorption_at_589_nm_per_μm": 0, "efficiency_of_an_ideal_solar_cell_0.5_μm_thick_by_direct_absorption_percent": 2.7}, "structure": {"cell": {"a": 5.244, "b": 8.754, "c": 6.425, "beta": 106.67}, "sites": [["K", "2a", 0, 0, 0], ["K", "2a", 0, 0.3381, 0], ["Mn", "2b", 0, 0.5004, 0.5], ["Mn", "2b", 0, 0.833, 0.5], ["Cr", "2b", 0, 0.1704, 0.5], ["O", "4c", 0.1974, 0.3427, 0.672], ["O", "4c", 0.2174, 0.6664, 0.6607], ["O", "4c", 0.2285, 0.9993, 0.6591]], "relaxed_in": "r²SCAN+U (U = 1.7 eV on Mn and 1 eV on Cr)", "starting_structure": "a calculated one from the Alexandria database"}, "ground_state": {"method": "r²SCAN+U", "program": "dft", "energy_above_hull_meV_per_atom": 22, "magnetic_order": "ferrimagnetic", "kind_of_order_is_decided_in_this_method": false}, "notes_on_the_results": {"notes": ["Every transition is moved up by 1.46 eV, which makes the least direct gap 3.00 eV, as in HSE06. The band gap in HSE06 is 2.52 eV, and without a phonon or the flip of a spin nothing is absorbed between the two.", "The transition across r²SCAN+U's least direct gap, at a point near k = (0.19, 0.94, −0.41), is weak: its Kane energy 2|p|²/m is 0.01 eV, as a mean over polarisations. The first transition at that point whose mean Kane energy is 1 eV or more lies 2.37 eV higher.", "Some polarisation reaches 1 per μm at 3.01 eV, and at 3.68 eV all of them do, a spread of 0.67 eV. The first polarisation lies along b and the last at 37° from c, 90° apart. In between, the strongest absorption falls back to 0.14 per μm, at 3.22 eV.", "Up to 10 eV, the mean ε₂, smoothed by 0.1 eV, has 5 peaks, of which the lowest in energy and the most prominent are 1.9 at 3.6 eV, 3.3 at 5.2 eV, 5.3 at 6.9 eV and 5.1 at 8.0 eV.", "The mean index rises by 0.0735 from 656 to 486 nm, for an Abbe number of 15.1, which doesn't count, since with the flip of a spin the crystal could absorb some of that light across its band gap.", "Sunlight (AM1.5G) offers 6.0 mA/cm² above the band gap of 2.52 eV, of which a film 500 nm thick on a mirror, with no reflection at its front, absorbs 1.3 by direct transitions. With only the radiative loss of a perfect absorber with that gap, a film's efficiency would be 2.7%.", "The remaining notes are on the crystal's structure and ground state.", "The crystal's relaxation began in space group C2/m with 11 atoms in the primitive cell, and didn't keep that symmetry.", "Against the structure on which the magnetic orders were first compared, the lowest one's relaxation shifts atoms by up to 0.10 Å."]}, "run_times": {"this_property": ["HSE06 single point with band energies (11 atoms, 48 k-points, bands at 4 k-points, spin-polarised): 24 s on 16 vCPUs (Intel Xeon).", "r²SCAN+U single point with independent-particle optics (11 atoms, 294 k-points, 147-point k-mesh for the optics, 97 bands, k·p interpolation between the k-points, spin-polarised): 90 s on 16 vCPUs (Intel Xeon).", "r²SCAN+U single point with independent-particle optics (11 atoms, 294 k-points, 1 k-point for the optics, 31 empty bands, spin-polarised): 82 s on 16 vCPUs (Intel Xeon).", "Together these used 52 vCPU-minutes."]}}